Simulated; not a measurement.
{"formula": "Li2Pb3CeSe6", "space_group": "C2/m", "property": "orbital make-up of the electronic states", "method": {"name": "r²SCAN+rVV10, with Löwdin's projections of the states", "program": "our DFT code", "known_error": "In our tests on 61 crystals, our DFT code and VASP agreed within 0.05 eV on a centre and 1 point on a share nine times in ten, but another choice of orbitals often changes a share by 10 to 60% of itself, and typically moves a centre by 0.1 eV, or by 0.3 for an early metal's d and 0.7 for a metal's p."}, "notes": ["Our DFT code projects the states on free atoms' orbitals, made orthogonal by Löwdin's method, and our own script averages over energy, so counts and shares are approximate.", "A shell's centre is the mean energy of the middle 80% of its filled states, over all its element's atoms, and its marks are the means around their 10% and 90% points. Its count includes its share of the bonds, so a formally empty shell has one too.", "Energies are from the valence-band top, and states are counted down to −12 eV, or −17 for Pb 6s, Pb 6p, Ce 5d and Se 4p. A shell may have gaps between its marks, so its centre is a mean and needn't be a level. Weight in a distant band can pull a mark far out, and the centre too.", "The shares of the highest filled and the lowest empty state are means over any states that are degenerate with them. Those within 0.3 eV can differ, since a flatter band nearby can outweigh that state.", "The rest of the states lies in shells that aren't named, such as most elements' outer s, or in no orbital, as between the atoms. Most metals' empty p shells aren't projected on, so their neighbours' counts and shares take in part of that weight.", "The d shell of Ce is wide enough to take in part of the neighbours' states, so its weight in the filled states can be too high.", "These states are calculated without spin–orbit coupling, which would split Ce 4f, Pb 6p and Se 4p.", "The remaining notes are on the crystal's structure and ground state.", "r²SCAN leaves the 4f electron of trivalent Ce at the Fermi level, which can make an insulator a metal. A partly filled 4f shell has several states in r²SCAN, and a calculation can end in one that is up to 0.1 eV per atom above the lowest.", "Without spin–orbit coupling, the gap in r²SCAN+rVV10 of a compound of Pb, Bi or Po can be far wider than the real one, as it is in PbTe and Bi₂Te₃."], "caution": "The crystal's structure or ground state is in some doubt; see the notes after the results.", "structure": {"cell": {"a": 7.178, "b": 12.446, "c": 7.369, "beta": 108.63}, "sites": [["Li", "4g", 0, 0.1714, 0], ["Pb", "2c", 0, 0, 0.5], ["Pb", "4h", 0, 0.3337, 0.5], ["Ce", "2b", 0, 0.5, 0], ["Se", "4i", 0.2499, 0, 0.2353], ["Se", "8j", 0.2412, 0.3358, 0.2247]], "relaxed_in": "r²SCAN+rVV10", "starting_structure": "a calculated one from the Alexandria database"}, "values": {"filled_shells": {"Pb 6s": {"electrons_per_atom": 1.9, "centre_eV": -7.13, "lower_mark_eV": -9.2, "upper_mark_eV": -1.1}, "Pb 6p": {"electrons_per_atom": 1.6, "centre_eV": null, "lower_mark_eV": null, "upper_mark_eV": -1.7}, "Ce 5d": {"electrons_per_atom": 2.1, "centre_eV": null, "lower_mark_eV": null, "upper_mark_eV": -1.0}, "Ce 4f": {"electrons_per_atom": 1.0, "centre_eV": -1.04, "lower_mark_eV": -2.2, "upper_mark_eV": -0.3}, "Se 4p": {"electrons_per_atom": 4.7, "centre_eV": -2.11, "lower_mark_eV": -4.1, "upper_mark_eV": -0.8}}, "shares_within_0.3_eV_of_the_valence_band_top_percent": {"Se 4p": 56, "Ce 4f": 25, "Pb 6s": 14, "Ce 5d": 2, "Pb 6p": 2, "the rest": 2}, "shares_within_0.3_eV_of_the_conduction_band_bottom_percent": {"Ce 4f": 95, "Se 4p": 3, "Pb 6p": 1, "the rest": 1}, "shares_of_the_highest_filled_state_percent": {"Ce 4f": 44, "Se 4p": 43, "Pb 6s": 12, "the rest": 1}, "shares_of_the_lowest_empty_state_percent": {"Ce 4f": 99}}, "ground_state": {"method": "r²SCAN+rVV10", "program": "our DFT code", "energy_above_hull_meV_per_atom": 33, "magnetic_order": "none"}, "notes_on_the_results": {"notes": ["Part of Pb 6p lies far down, among the s bands, which pull its lower mark down to −12.2 eV, and can pull its centre too, which comes out at −3.89 eV, so neither is given as a value.", "Part of Ce 5d lies far down, among the s bands, which pull its lower mark down to −12.0 eV, and can pull its centre too, which comes out at −3.56 eV, so neither is given as a value.", "The remaining notes are on the crystal's structure and ground state.", "Its Ce comes out tetravalent, with no moment, which is doubtful in a compound without N, O, F or Cl: in our tests Ce was trivalent in all 30 such compounds that had a gap and a measured structure, though most of their formulas ask for that. So the real crystal, if it exists, may have moments on Ce, and then a narrower gap or none, whatever the method's usual error."]}, "run_times": {"this_property": ["Our DFT code, r²SCAN+rVV10 single point with density of states (12 atoms, 5×5×5 k-mesh, 800-point k-mesh for the density of states): 84 s on 16 vCPUs (Intel Xeon)."]}}